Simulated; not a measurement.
{"formula": "InGeMoO6", "space_group": "P4_2nm", "property": "altermagnetism and spin splitting", "method": {"name": "r²SCAN+U (U = 2.7 eV on Mo)", "program": "dft", "known_error": "Its classing of a given order agreed with a second analysis for all 137 antiferromagnets in our tests, and r²SCAN overstated the largest splitting by 40% in the one metal that we set against photoemission (Yang et al., arXiv:2405.12575)."}, "notes": ["The remaining notes are on the crystal's structure and ground state.", "The gap in r²SCAN+U may be too narrow, but a U on Mo or W can also open a gap in a crystal that is really a metal.", "r²SCAN+U can choose the wrong magnetic order, or give one to a crystal that really has none.", "A U can give moments to a compound with one d electron that really has none, as it does the metal SrVO₃, and VO₂, whose ions really pair."], "structure": {"cell": {"a": 4.61, "c": 9.335}, "sites": [["In", "2a", 0, 0, 0], ["Ge", "2a", 0, 0, 0.3349], ["Mo", "2a", 0, 0, 0.666], ["O", "4c", 0.1802, 0.1802, 0.4969], ["O", "4c", 0.2055, 0.2055, 0.1849], ["O", "4c", 0.213, 0.213, 0.8251]], "relaxed_in": "r²SCAN+U (U = 2.7 eV on Mo)", "starting_structure": "a calculated one from the Alexandria database"}, "values": {"is_altermagnet": true, "largest_spin_moment_within_a_sphere_μB": 0.56, "wave_type": "d", "mean_splitting_in_the_top_1_eV_of_filled_states_eV": 0.037, "mean_splitting_in_the_bottom_1_eV_of_empty_states_eV": 0.1, "largest_splitting_in_those_filled_states_eV": 0.338, "is_clearly_below_other_sorts_of_order": true, "best_other_order_less_best_altermagnet_meV_per_magnetic_atom": 2.5}, "ground_state": {"method": "r²SCAN+U", "program": "dft", "energy_above_hull_meV_per_atom": 43, "magnetic_order": "antiferromagnetic"}, "notes_on_the_results": {"notes": ["In the calculated order, spins are parallel out to 4.61 Å, and opposed in all of the Mo–Mo pairs at 5.69 Å and in none at 6.52 Å. The real crystal's pattern can be another.", "It is an altermagnet, of d-wave type. No translation or inversion takes one spin's atoms to the other's, but a fourfold screw rotation does. So the two spins' bands are split, with a sign that changes across two surfaces through Γ. Of the orders that were searched, the best that isn't an altermagnet lies 2.5 meV per Mo higher. That compares the best order of each sort on the structure and k-points of the search's rougher runs, and so leaves out what each gains by relaxing. An order that alternates from cell to cell is no altermagnet. For each of the 5 distinct ways to double the cell, the one that is most like this order was also run, with no atom moved from this order's own relaxed structure. The lowest of those, which alternates across the (111) planes, lies 2.5 meV per Mo higher. The energy that is given for the best other order counts the lowest of the doubled cells too.", "The splittings leave out spin–orbit coupling, and are between each band and the same band of the other spin at its k-point. A mean splitting is over a mesh of 1,009 k-points that is skewed to keep off the planes where symmetry allows no splitting. The largest splitting found in the top 1 eV of the filled states is 0.34 eV, between −0.34 and 0.00 eV from the valence top, at a point near k = (0.25, 0.25, 0). Bands are paired in order of energy, which understates a splitting where they cross. Here k is in the reciprocal axes of the conventional cell."]}, "run_times": {"this_property": ["r²SCAN+U single point with band energies (18 atoms, 192 k-points, bands at 504 k-points, spin-polarised): 93 s on 16 vCPUs (AMD EPYC).", "r²SCAN+U single point (18 atoms, 128 k-points, spin-polarised): 38 s on 4 vCPUs (AMD EPYC).", "r²SCAN+U single point, 5 runs (36 atoms, 64 k-points, spin-polarised): 14 to 43 s each on 16 vCPUs (AMD EPYC), summing to 2.6 min.", "Together these used 69 vCPU-minutes."]}}